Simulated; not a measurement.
{"formula": "K3At2Cl", "space_group": "P-3m1", "property": "relaxed structure and formation energy", "method": {"name": "r²SCAN+rVV10", "program": "our DFT code", "known_error": "On compounds with a large volume per atom in our tests, it missed measured formation enthalpies by 0.06 eV per atom and volumes by 1.7% on average."}, "notes": ["A learned potential took the relaxation's first steps, and DFT finished it. No distortion of lower symmetry was looked for, except any that an order of spins or orbitals brings, so the crystal may be unstable against one.", "The values with spin–orbit coupling rest on a further run, with no atom moved. All the others leave it out. In our tests on six compounds, our DFT code and VASP differed by 0.01 eV per atom on average in the coupling's effect on the formation energy.", "The hull is built from a list of measured and predicted phases of these elements, in the same method. Most of those were relaxed by a learned potential and then loosely by DFT, which in a few left the potential's cell as it was.", "A label such as K1 counts that element's sites, in the structure's order.", "The formation energy is relative to bcc K, solid At₂ (a calculated form, as the solid has never been made) and Cl₂ molecules.", "Our list of phases has no other structure of this formula, so none was compared.", "Nearly all the compounds of At from which the hull is built are copies of like elements' compounds, so a missing competing phase is likelier than usual.", "Spin–orbit coupling, left out unless a result names it, is strong in At. In our r²SCAN tests it raised four astatides' formation energies by 0.2 eV per At atom, lowered KAtF₄'s by as much, and narrowed the astatides' gaps by up to 0.9 eV.", "Astatine has no stable isotope, so this crystal is radioactive.", "The gap in r²SCAN+rVV10 is typically 20 to 30% too narrow, by our tests.", "With spin–orbit coupling a gap in r²SCAN+rVV10 is usually too narrow, so it needn't be nearer the real one than the gap without."], "values": {"formation_energy_eV_per_atom": -1.734, "energy_above_hull_meV_per_atom": 22, "band_gap_eV": 3.56, "gap_is_direct": true, "least_direct_gap_eV": 3.56, "density_g_per_cm3": 3.93, "volume_Å3_per_atom": 40.34, "magnetic_order": "none", "formation_energy_with_spin_orbit_eV_per_atom": -1.656, "band_gap_with_spin_orbit_eV": 2.71, "least_direct_gap_with_spin_orbit_eV": 2.71, "dimensions_of_bonding": 3, "is_polar": false, "nearest_neighbours_Å": {"K–Cl": 3.22, "K–At": 3.55}, "neighbours": {"K1": "6 At at 3.55 Å [KAt₆ octahedron, angles 86 to 94°]", "K2": "3 Cl at 3.22 Å and 3 At at 3.55 Å [KCl₃At₃ octahedron, angles 86 to 97°]", "At": "6 K at 3.55 Å", "Cl": "6 K at 3.22 Å"}, "lowest_mixture_of_other_formulas": [{"formula": "KAt", "space_group": "Fm-3m", "share_of_atoms": 0.667, "formation_energy_eV_per_atom": -1.491, "structure_is_by_analogy": true}, {"formula": "KCl", "space_group": "Fm-3m", "share_of_atoms": 0.333, "formation_energy_eV_per_atom": -2.288, "structure_is_from": "the Materials Project"}], "energy_above_that_mixture_meV_per_atom": 22}, "structure": {"cell": {"a": 4.838, "c": 11.938}, "sites": [["K", "1a", 0, 0, 0], ["K", "2d", "1/3", "2/3", 0.3661], ["At", "2d", "1/3", "2/3", 0.8168], ["Cl", "1b", 0, 0, 0.5]], "relaxed_in": "r²SCAN+rVV10", "before_relaxation": {"source": "a guess, made by putting other elements into another crystal's structure, with its cell estimated from like compounds, by learned potentials and a fit to DFT's volumes", "space_group": "P-3m1", "cell": {"a": 4.904, "c": 12.304}, "sites": [["K", "1a", 0, 0, 0], ["K", "2d", "1/3", "2/3", 0.3714], ["At", "2d", "1/3", "2/3", 0.8107], ["Cl", "1b", 0, 0, 0.5]]}}, "notes_on_the_results": {"notes": ["The relaxed crystal is itself among the listed phases, one built by analogy with a form of K₃I₂Cl.", "No moments survive from a start with parallel spins.", "The band gap is direct, at Γ."]}, "run_times": {"relaxation_and_ground_state": ["The learned potential PET-MAD, first guess at the structure, which DFT may not use (6 atoms): 13 s on 4 vCPUs (Intel Xeon).", "Our DFT code, r²SCAN+rVV10 single point, 2 runs (6 atoms): 12 s (36 k-points) and 29 s (50 k-points, spin-polarised) on 4 vCPUs (Intel Xeon).", "Our DFT code, r²SCAN+rVV10 relaxation, 2 runs (6 atoms, 50 k-points): 29 s (2 steps) and 3.7 min (25 steps) on 4 vCPUs (Intel Xeon).", "Our DFT code, r²SCAN+rVV10 relaxation (6 atoms, 243 k-points, 2 steps): 18 s on 16 vCPUs (Intel Xeon).", "Our DFT code, r²SCAN+rVV10 single point with band energies, 2 runs (6 atoms, 50 k-points): 12 s (bands at 3 k-points) and 21 s (bands at 51 k-points) on 4 vCPUs (Intel Xeon).", "Our DFT code, r²SCAN+rVV10+SOC single point with band energies (6 atoms, 36 k-points, bands at 6 k-points): 63 s on 4 vCPUs (Intel Xeon).", "Our DFT code, r²SCAN+rVV10+SOC single point with band energies (6 atoms, 36 k-points, with a search for the band edges over many further k-points): 69 s on 16 vCPUs (Intel Xeon).", "Together these used 50 vCPU-minutes."]}}